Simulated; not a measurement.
{"formula": "InCrF4", "space_group": "C2/m", "property": "Bader charges", "method": {"name": "r²SCAN+U+rVV10 (U = 1 eV on Cr), with Bader's analysis of the density", "program": "our DFT code", "known_error": "In our tests on over 100 crystals, our DFT code's and VASP's mean charges of an element differed by 0.01 e in the median, and by about 0.3 e at most, in perchlorates, where our DFT code's match a calculation with all the electrons."}, "notes": ["Sites are numbered by element in the order of the structure's list, and are given only where an element's atoms differ by 0.05 e or more.", "A Bader charge is not an oxidation state: in a salt it's usually smaller, and in an alloy it also counts how the atoms share the space.", "Our own script averages the atoms' charges, and gives any maximum of the density on a bond between two like atoms of a non-metal or metalloid to those atoms.", "The remaining notes are on the crystal's structure and ground state.", "In our tests on five chlorides and bromides, the gap in r²SCAN with a U was up to 1.5 eV too narrow. We have tested no fluoride, whose gap may be several eV too narrow.", "r²SCAN+U+rVV10 can choose the wrong magnetic order, or give one to a crystal that really has none."], "caution": "The crystal's structure or ground state is in some doubt; see the notes after the results.", "structure": {"cell": {"a": 12.94, "b": 5.898, "c": 5.102, "beta": 99.91}, "sites": [["In", "4i", 0.2332, 0, 0.7016], ["Cr", "4g", 0, 0.2503, 0], ["F", "4i", 0.021, 0, 0.2473], ["F", "4i", 0.4753, 0, 0.7527], ["F", "8j", 0.1446, 0.2507, 0.9801]], "relaxed_in": "r²SCAN+U+rVV10 (U = 1 eV on Cr)", "starting_structure": "a calculated one from the Alexandria database"}, "values": {"mean_charges_e": {"In": 0.91, "Cr": 2.04, "F": -0.74}, "charges_of_unlike_sites_e": {"F1": -0.72, "F2": -0.71, "F3": -0.76}, "mean_basin_volumes_Å3": {"In": 29.9, "Cr": 7.6, "F": 14.5}}, "ground_state": {"method": "r²SCAN+U+rVV10", "program": "our DFT code", "energy_above_hull_meV_per_atom": 49, "magnetic_order": "ferromagnetic", "kind_of_order_is_decided_in_this_method": false}, "notes_on_the_results": {"notes": ["The remaining notes are on the crystal's structure and ground state.", "The crystal's relaxation moved far from the starting structure.", "The crystal's relaxation began in space group P-1 with 12 atoms in the primitive cell, and ended within 0.03 Å of the higher symmetry of space group C2/m.", "Another structure of this formula, one from Alexandria in space group C2/c, lies 47 meV per atom below the crystal.", "The magnetic order is undecided, since the lowest states are too close to rank with confidence.", "The gap depends on the order: in r²SCAN+U+rVV10 and on the same k-points, another state, with opposed spins and no net moment, has a gap that is 0.18 eV wider."]}, "run_times": {"this_property": ["Our DFT code, r²SCAN+U+rVV10 single point with Bader charges (12 atoms, 240 k-points, spin-polarised): 41 s on 16 vCPUs (AMD EPYC)."]}}